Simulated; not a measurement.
{"formula": "YbPd2Ge2", "space_group": "I4/mmm", "property": "Bader charges", "method": {"name": "r²SCAN, with Bader's analysis of the density", "program": "our DFT code", "known_error": "In our tests on over 100 crystals, our DFT code's and VASP's mean charges of an element differed by 0.01 e in the median, and by about 0.3 e at most, in perchlorates, where our DFT code's match a calculation with all the electrons."}, "notes": ["A Bader charge is not an oxidation state: in a salt it's usually smaller, and in an alloy it also counts how the atoms share the space.", "Our own script averages the atoms' charges, and gives any maximum of the density on a bond between two like atoms of a non-metal or metalloid to those atoms.", "Electrons between the atoms, as in an electride, count as an atom's unless the density has a maximum there.", "The values leave out spin–orbit coupling.", "The remaining notes are on the crystal's structure and ground state.", "r²SCAN binds trivalent Yb too weakly, by about 0.6 eV for each Yb atom beyond its usual error, and divalent YbCl₂ by 0.4, in our tests against measurement. It also puts Yb's filled 4f levels too high, which narrows the gap of a compound of divalent Yb or closes it."], "caution": "The crystal's structure or ground state is in some doubt; see the notes after the results.", "values": {"mean_charges_e": {"Yb": 1.51, "Pd": -0.59, "Ge": -0.17}, "mean_basin_volumes_Å3": {"Yb": 16.5, "Pd": 19.4, "Ge": 18.2}}, "structure": {"cell": {"a": 4.245, "c": 10.173}, "sites": [["Yb", "2a", 0, 0, 0], ["Pd", "4d", 0, 0.5, 0.25], ["Ge", "4e", 0, 0, 0.3796]], "relaxed_in": "r²SCAN", "starting_structure": "a calculated one from the Materials Project"}, "ground_state": {"method": "r²SCAN", "program": "our DFT code", "energy_above_hull_meV_per_atom": 0, "magnetic_order": "none"}, "notes_on_the_results": {"notes": ["The remaining notes are on the crystal's structure and ground state.", "Spin–orbit coupling takes the ground state's density of states at the Fermi level from 0.83 to 1.36 per eV per atom. So large a change may come from a sharp peak, and is then unreliable."]}, "run_times": {"this_property": ["Our DFT code, r²SCAN single point with Bader charges (5 atoms, 972 k-points): 21 s on 4 vCPUs (AMD EPYC)."]}}